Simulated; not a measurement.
{"step": "Ta((CH3)3CN)(N(CH3)2)2* → Ta((CH3)3CN)(N(CH3)2)* + N(CH3)2*", "face": "TaSi₂(10-12)", "about": "Part of a network of reactions for the thermal atomic layer deposition of TaSi2 on itself. The slab was cut from the crystal at rev-vdW-DF2's lattice (a = 4.800, c = 6.586 Å), and is 7.6 Å thick, with its lowest 52% of atoms held and Si outermost. In rev-vdW-DF2 it had the lowest surface energy of 24 endings of 6 low-index faces that aren't polar, each in its smallest cell, at chemical potentials midway between those of the film's equilibria with its two neighbouring solids. In rev-vdW-DF2's tests of this slab with Cl, CO and an adatom, a finer k-mesh than the energies' moved an energy of adsorption by up to 0.009 eV (0.6%), a wider cell (where the site was the same) by 0.01 eV (0.7%), and more held layers by 0.06 eV (3.8%), where the percentages are of those energies' mean size.", "method": "Plane-wave PAW DFT in our DFT code. rev-vdW-DF2 made the structures and vibrations, from starts that learned potentials proposed, and r²SCAN+rVV10, optB88-vdW and RPBE are single points on those structures. optB88-vdW is close kin to rev-vdW-DF2, so their agreement shows little, and RPBE has no dispersion, so it binds large fragments too weakly. A star marks what is adsorbed. Each fragment is alone in its cell on a clean face, where a film that grows is crowded and rough. Energies are electronic, with no zero-point energy unless they say so. The slab is Ta36Si80, with its lowest 60 atoms held, in a cell of 2.04 nm² by 25 Å, with a dipole correction. Its k-mesh is 2×2 shifted for structures and 2×2 shifted for energies, which are extrapolated from a Gaussian smearing of 0.2 eV. Each energy had a search for lower electronic states. rev-vdW-DF2's also tested for a magnet, and the other methods have spin only where it found one. Wavenumbers are with the slab held still, so by the reduced mass the stretch of a bond to one of its atoms is too low, by up to about half where that atom is much the lighter. Reactants and products are each at their lowest found, and apart, from runs that aren't among those timed here. Atoms count as bonded within 1.22 times the sum of their covalent radii plus 0.1 Å, and hollows of different stacking aren't told apart.", "search": "The learned potential PET-MAD began 18 scans and 40 guesses with the bonds half made, and refined the lowest, which it also tried at 24 other places. Another learned potential climbed from 32 copies of the lowest tops. DFT tried 2 of the lowest paths, and a lower one may exist. Moves between sites and conformers are taken to be faster than the step. One calculator jumped between all these structures, which is the likely cause of any warning on its trajectory's energy.", "known_errors": ["Against 15 barriers of small molecules on Ru, Rh, Ir and NiAl, derived from measurements (three are those of functionals that match molecular beams, one of them RPBE), the mean absolute error was 0.41 eV (46% of the mean size) in rev-vdW-DF2, 0.50 (55%) in r²SCAN+rVV10, 0.35 (39%) in optB88-vdW and 0.16 (18%) in RPBE. On average rev-vdW-DF2 put the 7 from the gas 0.56 eV (77%) too low, the 5 splittings on the surface 0.29 eV (31%) too low and the 3 recombinations 0.28 eV (22%) too high. In rev-vdW-DF2, 29 differences between them of over 0.2 eV (0.87 on average) were 58% off, and 86% had the right sign. So rev-vdW-DF2 missed our pass mark (0.2 eV and 25%, with differences under 50% off and 85% right in sign). RPBE met it. Trends between faces are barely tested. No measured case had a halogen, a precursor or a large ligand, or was on Mo or a silicide.", "In all 26 whole reactions that were checked against tabulated enthalpies (of metal halides, carbonyls and RuO₄), all four methods put the way from the gaseous precursor to the film too far uphill, by a mean 1.6 to 1.9 eV a molecule (47% to 57% of the mean size). Their spread doesn't show this error, and how it's shared among the steps is unknown.", "A random 162 steps were searched again on PET-MAD alone, about three times as hard and from another seed. In rev-vdW-DF2 its top was over 0.1 eV lower (about 14% of a typical barrier) in 24, and that much higher in 11. Only 10 of the lower ones were converged saddles that lead to the products, and those were at most 0.5 eV lower.", "As a test of the program alone, VASP made r²SCAN+rVV10 single points on the same structures for 1099 steps of smaller fragments without spin. Its barriers differed from our DFT code's by a mean 0.004 eV (0.6% of their mean size), and by at most 0.03."], "outcome": "The top is a saddle that was converged on DFT's forces, with a negative curvature along its mode. DFT relaxations from its two sides gave the structures before and after it. Those could stop at 0.05 eV/Å, so either may be a shelf and no true minimum.", "top_above_the_reactants_eV": {"rev-vdW-DF2": 0.05, "r²SCAN+rVV10": 0.07, "optB88-vdW": 0.04, "RPBE": -0.03, "range": "0.10 eV, of values near zero (0.03 eV without RPBE)"}, "reaction_energy_eV": {"rev-vdW-DF2": -0.66, "r²SCAN+rVV10": -0.71, "optB88-vdW": -0.63, "RPBE": -0.78, "range": "0.15 eV, 22% of their mean size (0.08 eV without RPBE)", "signs": "agree"}, "rates": {"about": "By transition-state theory, at kT/h over the highest in free energy of the top and the two sides, with no tunnelling, diffusion or count of equivalent paths. Where two fragments meet, a constant is per site, and is to be multiplied by both coverages. The adsorbate's atoms vibrate harmonically on a rigid slab, with imaginary modes and those under 50 cm⁻¹ raised to that, which understates the entropy of what is loosely bound.", "°C": [200, 300, 400], "forward": {"rev-vdW-DF2_zero_point_change_to_the_top_eV": -0.02, "rev-vdW-DF2_prefactor_over_the_top_at_300_°C_per_s": "4.2e+12", "log10_rate_constant_per_s": {"rev-vdW-DF2": [12.3, 12.3, 12.4], "r²SCAN+rVV10": [12.0, 12.2, 12.3], "optB88-vdW": [12.4, 12.4, 12.5], "RPBE": [13.0, 13.1, 13.0], "range": [1.0, 0.9, 0.7], "range_without_RPBE": [0.4, 0.2, 0.2]}}, "backward": {"rev-vdW-DF2_zero_point_change_to_the_top_eV": -0.02, "rev-vdW-DF2_prefactor_over_the_top_at_300_°C_per_s": "2.1e+12", "log10_rate_constant_per_s": {"rev-vdW-DF2": [4.8, 6.2, 7.1], "r²SCAN+rVV10": [4.1, 5.5, 6.6], "optB88-vdW": [5.4, 6.6, 7.4], "RPBE": [4.3, 5.9, 6.8], "range": [1.3, 1.1, 0.8], "range_without_RPBE": [1.3, 1.1, 0.8]}}}, "in_rev-vdW-DF2": {"apart": {"Ta((CH3)3CN)(N(CH3)2)2*": "Ta to 5 Si and 2 Ta; N to 1 Si and 1 Ta; N to 1 Si", "Ta((CH3)3CN)(N(CH3)2)*": "Ta to 5 Si and 2 Ta; N to 1 Si and 1 Ta", "N(CH3)2*": "N to 1 Si and 1 Ta"}, "along_the_path": {"before": {"eV_against_the_top_on_the_structures_mesh": -0.05, "parting_Ta1–N20_Å": 2.49, "bonded": "Ta to 5 Si and 2 Ta; N to 1 Si and 1 Ta; N to 1 Si"}, "top": {"eV_against_the_top_on_the_structures_mesh": 0.0, "parting_Ta1–N20_Å": 3.0, "bonded": "Ta to 5 Si and 2 Ta; N to 1 Si and 1 Ta; N to 1 Si"}, "after": {"eV_against_the_top_on_the_structures_mesh": -0.05, "parting_Ta1–N20_Å": 3.55, "bonded": "Ta to 5 Si and 2 Ta; N to 1 Si and 1 Ta; N to 1 Si"}}, "at_the_top": {"bonds_to_the_slab_Å": {"Ta1–Si(s)": [2.64, 2.67, 2.69, 2.73, 2.91], "Ta1–Ta(s)": [3.17, 3.33], "N15–Si(s)": [1.8], "N15–Ta(s)": [2.23], "N20–Si(s)": [1.78]}, "own_bonds_Å": {"C2–C6": 1.53, "C6–C7": 1.53, "C6–C11": 1.53, "Ta1–N15": 2.2, "C6–N15": 1.53, "C16–N20": 1.47, "N20–C21": 1.46, "Ta1–N29": 2.02, "C25–N29": 1.46, "N29–C30": 1.46}, "bader_charge_e": -1.01, "bader_charges_e": {"Ta1": 1.45, "C2": 0.01, "C6": 0.31, "C7": 0.0, "C11": 0.01, "N15": -1.6, "C16": 0.31, "N20": -1.38, "C21": 0.32, "C25": 0.33, "N29": -1.12, "C30": 0.33}, "work_function_eV": {"clean": 4.95, "with_it": 3.98}, "d_band_centre_of_the_bonded_atoms_when_clean_eV": 0.62, "largest_move_of_a_slab_atom_Å": 0.33, "wavenumbers_cm-1": "16i 64 80 83 84 95 109 122 130 139 147 157 184 197 207 212 230 243 251 261 271 275 283 296 317 324 348 370 380 408 489 518 533 538 582 767 859 893 904 905 925 928 1001 1010 1024 1027 1055 1068 1107 1113 1115 1127 1140 1204 1210 1215 1218 1333 1342 1368 1379 1383 1400 1405 1407 1411 1413 1414 1422 1426 1429 1434 1435 1439 1441 1450 1455 1464 2869 2870 2871 2880 2913 2916 2927 2937 2940 2940 2954 2983 2985 2987 2993 3001 3003 3005 3008 3040 3055", "structure_Å": "Ta1 0.00 0.00 1.01; C2 -1.85 1.93 3.32; H3 -2.85 1.92 2.86; H4 -1.95 2.37 4.33; H5 -1.52 0.90 3.44; C6 -0.89 2.77 2.47; C7 -1.49 4.16 2.33; H8 -2.51 4.12 1.93; H9 -1.54 4.64 3.32; H10 -0.88 4.81 1.68; C11 0.49 2.90 3.13; H12 0.39 3.38 4.11; H13 0.97 1.92 3.26; H14 1.15 3.52 2.51; N15 -0.73 2.07 1.12; C16 -1.91 -3.00 2.62; H17 -2.69 -2.30 2.28; H18 -1.71 -2.84 3.69; H19 -2.29 -4.03 2.50; N20 -0.68 -2.80 1.84; C21 0.40 -3.66 2.31; H22 0.18 -4.72 2.12; H23 0.55 -3.52 3.39; H24 1.34 -3.41 1.78; C25 0.37 -0.72 3.90; H26 0.80 -1.63 4.34; H27 0.46 0.09 4.65; H28 -0.69 -0.89 3.71; N29 1.08 -0.36 2.67; C30 2.51 -0.31 2.94; H31 3.10 -0.22 2.02; H32 2.84 -1.24 3.46; H33 2.77 0.54 3.60; Si(s) -0.33 0.11 -1.61; Ta(s) 0.44 2.64 -0.69; Ta(s) -2.69 -0.88 -0.76; Si(s) 1.52 -1.46 -0.66; Si(s) 2.26 0.93 -0.07; Si(s) -0.93 -2.59 0.08; Si(s) -2.10 1.50 0.12"}}, "notes": ["Whatever has over nine atoms other than H is in a wider cell than the rest. Each energy is taken against its own cell's clean slab.", "In RPBE the top lies below the reactants or the products, so the barrier is only the rise to the higher of those."], "run_times": ["a search for a fragment's poses with the learned potential PET-MAD (149 atoms): 1,308 s on 16 vCPUs (AMD EPYC).", "a search for a step's saddles with the learned potential PET-MAD (149 atoms): 1,174 s on 16 vCPUs (AMD EPYC).", "rev-vdW-DF2 search for a saddle and its ends in our DFT code, with the learned potential PET-MAD choosing the steps (149 atoms): 1,711 s on 16 vCPUs (AMD EPYC).", "rev-vdW-DF2 relaxation of a slab in our DFT code (116 atoms): 125 s on 16 vCPUs (AMD EPYC).", "rev-vdW-DF2 single point on a slab in our DFT code, with a search for lower electronic states, 3 runs (116 to 149 atoms): 76 to 375 s each on 16 vCPUs (AMD EPYC).", "r²SCAN+rVV10 single point on a slab in our DFT code, with a search for lower electronic states, 2 runs (116 to 149 atoms): 270 to 307 s each on 16 vCPUs (AMD EPYC).", "optB88-vdW single point on a slab in our DFT code, with a search for lower electronic states, 2 runs (116 to 149 atoms): 67 to 76 s each on 16 vCPUs (AMD EPYC).", "RPBE single point on a slab in our DFT code, with a search for lower electronic states, 2 runs (116 to 149 atoms): 66 to 93 s each on 16 vCPUs (AMD EPYC, Intel Xeon).", "searches for saddles and their ends with a learned potential, and not DFT (149 atoms): 30 s on one shared H100.", "rev-vdW-DF2 force constants of an adsorbate by finite differences in our DFT code, 6 runs (149 atoms): 1,203 to 2,437 s each on 16 vCPUs (AMD EPYC, Intel Xeon)."]}